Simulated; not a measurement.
{"step": "CH2N* → HCN* + H*", "face": "Al₃Sc(111)", "about": "Part of a network of reactions for the thermal atomic layer deposition of Al3Sc on itself. The slab was cut from the crystal at rev-vdW-DF2's lattice (a = 4.094 Å), and is 7.3 Å thick, with its lowest 50% of atoms held and Al and Sc outermost. In rev-vdW-DF2 it had the lowest surface energy of 9 endings of 5 low-index faces that aren't polar, each in its smallest cell, at chemical potentials midway between those of the film's equilibria with its two neighbouring solids. In rev-vdW-DF2's tests of this slab with Cl, CO and an adatom, a finer k-mesh than the energies' moved an energy of adsorption by up to 0.03 eV (2.3%), a wider cell (where the site was the same) by 0.04 eV (2.8%), and more held layers by 0.11 eV (7.6%), where the percentages are of those energies' mean size.", "method": "Plane-wave PAW DFT in our DFT code. rev-vdW-DF2 made the structures and vibrations, from starts that learned potentials proposed, and r²SCAN+rVV10, optB88-vdW and RPBE are single points on those structures. optB88-vdW is close kin to rev-vdW-DF2, so their agreement shows little, and RPBE has no dispersion, so it binds large fragments too weakly. A star marks what is adsorbed. Each fragment is alone in its cell on a clean face, where a film that grows is crowded and rough. Energies are electronic, with no zero-point energy unless they say so. The slab is Al48Sc16, with its lowest 32 atoms held, in a cell of 1.16 nm² by 22.5 Å, with a dipole correction. Its k-mesh is 2×2 shifted for structures and 3×3 shifted for energies, which are extrapolated from a Gaussian smearing of 0.2 eV. Each energy had a search for lower electronic states. rev-vdW-DF2's also tested for a magnet, and the other methods have spin only where it found one. Wavenumbers are with the slab held still, so by the reduced mass the stretch of a bond to one of its atoms is too low, by up to about half where that atom is much the lighter. Reactants and products are each at their lowest found, and apart, from runs that aren't among those timed here. Atoms count as bonded within 1.22 times the sum of their covalent radii plus 0.1 Å, and hollows of different stacking aren't told apart.", "search": "The learned potential PET-MAD began 18 scans and 40 guesses with the bonds half made, and refined the lowest, which it also tried at 24 other places. Another learned potential climbed from 32 copies of the lowest tops. DFT tried 3 of the lowest paths, and a lower one may exist. Moves between sites and conformers are taken to be faster than the step. One calculator jumped between all these structures, which is the likely cause of any warning on its trajectory's energy.", "known_errors": ["Against 15 barriers of small molecules on Ru, Rh, Ir and NiAl, derived from measurements (three are those of functionals that match molecular beams, one of them RPBE), the mean absolute error was 0.41 eV (46% of the mean size) in rev-vdW-DF2, 0.50 (55%) in r²SCAN+rVV10, 0.35 (39%) in optB88-vdW and 0.16 (18%) in RPBE. On average rev-vdW-DF2 put the 7 from the gas 0.56 eV (77%) too low, the 5 splittings on the surface 0.29 eV (31%) too low and the 3 recombinations 0.28 eV (22%) too high. In rev-vdW-DF2, 29 differences between them of over 0.2 eV (0.87 on average) were 58% off, and 86% had the right sign. So rev-vdW-DF2 missed our pass mark (0.2 eV and 25%, with differences under 50% off and 85% right in sign). RPBE met it. Trends between faces are barely tested. No measured case had a halogen, a precursor or a large ligand, or was on Mo or a silicide.", "A random 162 steps were searched again on PET-MAD alone, about three times as hard and from another seed. In rev-vdW-DF2 its top was over 0.1 eV lower (about 14% of a typical barrier) in 24, and that much higher in 11. Only 10 of the lower ones were converged saddles that lead to the products, and those were at most 0.5 eV lower.", "As a test of the program alone, VASP made r²SCAN+rVV10 single points on the same structures for 1099 steps of smaller fragments without spin. Its barriers differed from our DFT code's by a mean 0.004 eV (0.6% of their mean size), and by at most 0.03."], "outcome": "The top is a saddle that was converged on DFT's forces, with a negative curvature along its mode. DFT relaxations from its two sides gave the structures before and after it. Those could stop at 0.05 eV/Å, so either may be a shelf and no true minimum.", "top_above_the_reactants_eV": {"rev-vdW-DF2": 1.0, "r²SCAN+rVV10": 1.0, "optB88-vdW": 1.02, "RPBE": 1.08, "range": "0.08 eV, 8% of their mean size (0.02 eV without RPBE)"}, "reaction_energy_eV": {"rev-vdW-DF2": 0.25, "r²SCAN+rVV10": 0.11, "optB88-vdW": 0.2, "RPBE": 0.44, "range": "0.33 eV, 132% of their mean size (0.14 eV without RPBE)", "signs": "agree"}, "rates": {"about": "By transition-state theory, at kT/h over the highest in free energy of the top and the two sides, with no tunnelling, diffusion or count of equivalent paths. Where two fragments meet, a constant is per site, and is to be multiplied by both coverages. The adsorbate's atoms vibrate harmonically on a rigid slab, with imaginary modes and those under 50 cm⁻¹ raised to that, which understates the entropy of what is loosely bound.", "°C": [200, 300, 400], "forward": {"rev-vdW-DF2_zero_point_change_to_the_top_eV": -0.15, "rev-vdW-DF2_prefactor_over_the_top_at_300_°C_per_s": "3.7e+12", "log10_rate_constant_per_s": {"rev-vdW-DF2": [3.6, 5.2, 6.3], "r²SCAN+rVV10": [3.5, 5.1, 6.2], "optB88-vdW": [3.3, 4.9, 6.1], "RPBE": [2.7, 4.5, 5.7], "range": [0.9, 0.7, 0.6], "range_without_RPBE": [0.3, 0.3, 0.2]}}, "backward": {"rev-vdW-DF2_zero_point_change_to_the_top_eV": 0.0, "rev-vdW-DF2_prefactor_over_the_top_at_300_°C_per_s": "9.8e+12", "log10_rate_constant_per_s": {"rev-vdW-DF2": [5.0, 6.4, 7.4], "r²SCAN+rVV10": [3.5, 5.2, 6.4], "optB88-vdW": [4.3, 5.8, 6.9], "RPBE": [6.2, 7.5, 8.3], "range": [2.7, 2.3, 1.9], "range_without_RPBE": [1.5, 1.2, 1.0]}}}, "in_rev-vdW-DF2": {"apart": {"CH2N*": "C to 1 Sc; N to 2 Al and 1 Sc", "HCN*": "C to 2 Al and 1 Sc; N to 2 Al and 1 Sc", "H*": "H to 2 Al and 1 Sc"}, "along_the_path": {"before": {"eV_against_the_top_on_the_structures_mesh": -0.92, "parting_C1–H2_Å": 1.11, "bonded": "C to 1 Sc; N to 2 Al and 1 Sc"}, "top": {"eV_against_the_top_on_the_structures_mesh": 0.0, "parting_C1–H2_Å": 1.59, "bonded": "C to 1 Al and 1 Sc; H to 1 Al and 1 Sc; N to 1 Al and 1 Sc"}, "after": {"eV_against_the_top_on_the_structures_mesh": -0.35, "parting_C1–H2_Å": 2.82, "bonded": "C to 1 Al and 1 Sc; H to 2 Al and 1 Sc; N to 1 Al and 1 Sc"}}, "at_the_top": {"bonds_to_the_slab_Å": {"C1–Al(s)": [2.04], "C1–Sc(s)": [2.39], "H2–Al(s)": [1.92], "H2–Sc(s)": [1.96], "N4–Al(s)": [1.87], "N4–Sc(s)": [2.15]}, "own_bonds_Å": {"C1–H3": 1.1, "C1–N4": 1.35}, "bader_charge_e": -2.13, "bader_charges_e": {"C1": -0.16, "H2": -0.47, "H3": 0.05, "N4": -1.55}, "work_function_eV": {"clean": 4.43, "with_it": 4.41}, "d_band_centre_of_the_bonded_atoms_when_clean_eV": 1.95, "largest_move_of_a_slab_atom_Å": 0.21, "wavenumbers_cm-1": "767i 201 316 366 437 464 655 964 1121 1225 1318 2908", "structure_Å": "C1 0.00 0.00 1.51; H2 -0.81 -1.30 1.09; H3 -0.39 -0.13 2.54; N4 1.32 -0.10 1.28; Sc(s) 0.70 -1.59 -0.13; Al(s) -0.88 1.03 -0.01; Al(s) -2.23 -1.76 -0.11; Al(s) 2.29 0.93 0.06"}}, "run_times": ["a search for a fragment's poses with the learned potential PET-MAD (68 atoms): 240 s on 16 vCPUs (AMD EPYC).", "a search for a step's saddles with the learned potential PET-MAD (68 atoms): 438 s on 16 vCPUs (AMD EPYC).", "rev-vdW-DF2 search for a saddle and its ends in our DFT code, with the learned potential PET-MAD choosing the steps (68 atoms): 711 s on 16 vCPUs (AMD EPYC).", "rev-vdW-DF2 relaxation of a slab in our DFT code (64 atoms): 17 s on 16 vCPUs (AMD EPYC).", "rev-vdW-DF2 single point on a slab in our DFT code, with a search for lower electronic states, 3 runs (64 to 68 atoms): 12 to 127 s each on 16 vCPUs (AMD EPYC).", "r²SCAN+rVV10 single point on a slab in our DFT code, with a search for lower electronic states, 2 runs (64 to 68 atoms): 69 to 94 s each on 16 vCPUs (AMD EPYC).", "optB88-vdW single point on a slab in our DFT code, with a search for lower electronic states, 2 runs (64 to 68 atoms): 29 to 57 s each on 16 vCPUs (AMD EPYC).", "RPBE single point on a slab in our DFT code, with a search for lower electronic states, 2 runs (64 to 68 atoms): 25 to 31 s each on 16 vCPUs (AMD EPYC).", "searches for saddles and their ends with a learned potential, and not DFT (68 atoms): 16 s on one shared H100.", "rev-vdW-DF2 force constants of an adsorbate by finite differences in our DFT code (68 atoms): 301 s on 16 vCPUs (AMD EPYC)."]}